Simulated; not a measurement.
{"formula": "RbKNpO4", "space_group": "I4mm", "property": "orbital make-up of the electronic states", "method": {"name": "r²SCAN+U (U = 1 eV on Np), with Löwdin's projections of the states", "program": "dft", "known_error": "We haven't tested it with a U on an f shell, and without a U another choice of orbitals often changes a share by 10 to 60% of itself, and typically moves a centre by 0.1 eV, or by 0.3 for an early metal's d and 0.7 for a metal's p."}, "notes": ["The DFT code projects the states on free atoms' orbitals, made orthogonal by Löwdin's method, and our own script averages over energy, so counts and shares are approximate.", "A shell's centre is the mean energy of the middle 80% of its filled states, over all its element's atoms, and its marks are the means around their 10% and 90% points. Its count includes its share of the bonds, so a formally empty shell has one too.", "What a shell has below the lowest energy that is counted, as in the 2s bands of N, O and F, is left out, so its count can be short.", "Energies are from the valence-band top, and states are counted down to −12 eV, or −17 for Rb 4p and K 3p. A shell may have gaps between its marks, so its centre is a mean and needn't be a level. Weight in a distant band can pull a mark far out, and the centre too.", "The U lowers the filled states of the shell that it acts on and raises the empty ones, so these figures depend on its size.", "In reality the 5f states of Np are much changed by spin–orbit coupling and by correlation, which are left out, so their figures are only a rough guide.", "The shares of the highest filled and the lowest empty state are means over any states that are degenerate with them. Those within 0.3 eV can differ, since a flatter band nearby can outweigh that state.", "The rest of the states lies in shells that aren't named, such as most elements' outer s, or in no orbital, as between the atoms. Most metals' empty p shells aren't projected on, so their neighbours' counts and shares take in part of that weight.", "The d shell of Np is wide enough to take in part of the neighbours' states, so its weight in the filled states can be too high.", "These states are calculated without spin–orbit coupling, which would split Rb 4p.", "The remaining notes are on the crystal's structure and ground state.", "The ground state's moments on neptunium are the spins alone, without the orbital moments that spin–orbit coupling brings. The real moments on neptunium, and their order, may be quite different, or they may vanish.", "With spin–orbit coupling a gap in r²SCAN+U is usually too narrow, so it needn't be nearer the real one than the gap without.", "r²SCAN+U can choose the wrong magnetic order, or give one to a crystal that really has none."], "caution": "The crystal's structure or ground state is in some doubt; see the notes after the results.", "structure": {"cell": {"a": 4.327, "c": 13.533}, "sites": [["Rb", "2a", 0, 0, 0], ["K", "2a", 0, 0, 0.3003], ["Np", "2a", 0, 0, 0.6539], ["O", "2a", 0, 0, 0.5131], ["O", "2a", 0, 0, 0.7942], ["O", "4b", 0, 0.5, 0.1556]], "relaxed_in": "r²SCAN+U (U = 1 eV on Np)", "starting_structure": "a calculated one from the Alexandria database"}, "values": {"filled_shells": {"Rb 4p": {"electrons_per_atom": 5.9, "centre_eV": -9.38, "lower_mark_eV": -9.5, "upper_mark_eV": -9.3}, "K 3p": {"electrons_per_atom": 6.0, "centre_eV": -12.37, "lower_mark_eV": -12.4, "upper_mark_eV": -12.3}, "Np 6d": {"electrons_per_atom": 1.7, "centre_eV": -3.07, "lower_mark_eV": -4.1, "upper_mark_eV": -2.2}, "Np 5f": {"electrons_per_atom": 3.6, "centre_eV": -1.36, "lower_mark_eV": -2.6, "upper_mark_eV": -0.2}, "O 2p": {"electrons_per_atom": 4.7, "centre_eV": -2.03, "lower_mark_eV": -3.4, "upper_mark_eV": -0.5}}, "shares_within_0.3_eV_of_the_valence_band_top_percent": {"Np 5f": 58, "O 2p": 38, "the rest": 5}, "shares_within_0.3_eV_of_the_conduction_band_bottom_percent": {"Np 5f": 92, "O 2p": 5, "Np 6d": 1, "the rest": 3}, "shares_of_the_highest_filled_state_percent": {"O 2p": 76, "Np 5f": 13, "the rest": 11}, "shares_of_the_lowest_empty_state_percent": {"Np 5f": 94, "O 2p": 2, "the rest": 4}}, "ground_state": {"method": "r²SCAN+U", "program": "dft", "energy_above_hull_meV_per_atom": 4, "magnetic_order": "antiferromagnetic"}, "notes_on_the_results": {"notes": ["The highest energy at which Rb 4p holds most of the states is −9.25 eV, and the next band begins 5.15 eV above that. The highest energy at which K 3p holds most of the states is −12.25 eV, and the next band begins 2.65 eV above that.", "The remaining notes are on the crystal's structure and ground state.", "The electrons with a U may settle in several states, and this is the lowest that a search found in this cell."]}, "run_times": {"this_property": ["r²SCAN+U single point with density of states (14 atoms, 100 k-points, 900-point k-mesh for the density of states, spin-polarised): 2.5 min on 16 vCPUs (Intel Xeon)."]}}